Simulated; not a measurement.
{"formula": "Fe3Pd6Al", "space_group": "P2_1/m", "property": "electric field gradients and quadrupole couplings", "method": {"name": "r²SCAN", "program": "our DFT code", "known_error": "In our tests on 74 crystals, none a known magnet or with a U, 83 quadrupole couplings lay typically 10% from the measured ones, but small ones can be far off, and in four salts with nearly degenerate d orbitals Fe's Mössbauer splittings were mostly 1.6 to 3 times too large."}, "notes": ["The gradients are for atoms at rest. Vzz is the tensor's principal value of largest size. A coupling is the size of eQVzz/h, for the isotope's tabulated quadrupole moment Q (Stone, IAEA, INDC(NDS)-0833, 2021). A site's number counts its element's sites in the structure's order.", "The gradients are those of the magnetic state, whose order, uneven filling of the orbitals or slight distortion can give a site a gradient or an asymmetry that the structure's symmetry forbids. Where it makes a site's atoms differ, the largest is given. An NQR line leaves out the hyperfine field of that order, which would split it.", "The remaining notes are on the crystal's structure and ground state.", "r²SCAN puts the magnetic metals Cr, Fe and Co too low in energy beside many of their compounds, so one that has been made can seem unstable, most of all where that element is among its competing phases.", "r²SCAN can give a metal moments that are too large, or that the real one lacks, and can choose the wrong order."], "caution": "Some of these results are doubtful; see the notes after them.", "structure": {"cell": {"a": 8.364, "b": 3.884, "c": 8.721, "beta": 93.89}, "sites": [["Fe", "2e", 0.0611, 0.25, 0.393], ["Fe", "2e", 0.2493, 0.25, -0.0018], ["Fe", "2e", 0.8412, 0.25, 0.8008], ["Pd", "2e", 0.1267, 0.25, 0.6901], ["Pd", "2e", 0.3634, 0.25, 0.3103], ["Pd", "2e", 0.5562, 0.25, 0.8981], ["Pd", "2e", 0.6615, 0.25, 0.1945], ["Pd", "2e", 0.7445, 0.25, 0.501], ["Pd", "2e", 0.962, 0.25, 0.1002], ["Al", "2e", 0.4347, 0.25, 0.6167]], "relaxed_in": "r²SCAN", "starting_structure": "a calculated one from the Alexandria database"}, "values": {"sites": {"Fe1": {"Vzz_1e21_V_per_m2": 0.78, "asymmetry": 0.77}, "Fe2": {"Vzz_1e21_V_per_m2": 1.87, "asymmetry": 0.14}, "Fe3": {"Vzz_1e21_V_per_m2": 7.65, "asymmetry": 0.21}, "Pd1": {"Vzz_1e21_V_per_m2": -2.68, "asymmetry": 0.09, "isotope": "105Pd", "quadrupole_coupling_size_MHz": 42.7, "highest_NQR_line_MHz": 12.8}, "Pd2": {"Vzz_1e21_V_per_m2": 6.35, "asymmetry": 0.71, "isotope": "105Pd", "quadrupole_coupling_size_MHz": 101, "highest_NQR_line_MHz": 28.1}, "Pd3": {"Vzz_1e21_V_per_m2": 3.13, "asymmetry": 0.66, "isotope": "105Pd", "quadrupole_coupling_size_MHz": 49.9, "highest_NQR_line_MHz": 14.0}, "Pd4": {"Vzz_1e21_V_per_m2": -4.15, "asymmetry": 0.86, "isotope": "105Pd", "quadrupole_coupling_size_MHz": 66.2, "highest_NQR_line_MHz": 17.9}, "Pd5": {"Vzz_1e21_V_per_m2": 5.82, "asymmetry": 0.68, "isotope": "105Pd", "quadrupole_coupling_size_MHz": 92.9, "highest_NQR_line_MHz": 25.9}, "Pd6": {"Vzz_1e21_V_per_m2": 2.37, "asymmetry": 0.78, "isotope": "105Pd", "quadrupole_coupling_size_MHz": 37.9, "highest_NQR_line_MHz": 10.4}, "Al": {"Vzz_1e21_V_per_m2": 1.01, "asymmetry": 0.63, "Vzz_axis": "at 66° to its shortest bond (to Pd)", "isotope": "27Al", "quadrupole_coupling_size_MHz": 3.59, "highest_NQR_line_MHz": 1.01}}}, "ground_state": {"method": "r²SCAN", "program": "our DFT code", "energy_above_hull_meV_per_atom": 41, "magnetic_order": "ferromagnetic"}, "notes_on_the_results": {"notes": ["By Löwdin's projections, Al's p orbital along the axis of Vzz holds 0.73 electrons, and the two across it 0.77 each on average. These counts move charge from anions to cations, so they compare only between sites with like neighbours, and to about 0.03 electron. In our tests an imbalance of under 0.2 electron followed the gradient poorly.", "The gradient at Pd1, Pd2, Pd3, Pd4, Pd5 and Pd6 is what is left of large parts that cancel. In our repeats of gradients over 0.3 × 10²¹ V/m² that passed our other checks, our DFT code's and VASP's sizes differed by over a quarter at 3 of 36 sites of Pd and 12 of 55 of Pt.", "At Fe1, Fe2, Fe3, Pd1, Pd2, Pd3, Pd4, Pd5 and Pd6, a coarser mesh of k-points may change the gradient by up to a quarter, or by 0.04 × 10²¹ V/m² where it is small.", "Where the asymmetry is near 1, Vzz's sign and axis say little."]}, "run_times": {"this_property": ["Our DFT code, r²SCAN single point with electric field gradients, 2 runs (20 atoms, spin-polarised): 1.8 min (330 k-points) and 6.5 min (720 k-points) on 16 vCPUs (Intel Xeon).", "Our DFT code, r²SCAN single point (20 atoms, 336 k-points, spin-polarised): 1.8 min on 16 vCPUs (AMD EPYC).", "Together these used 2.7 vCPU-hours."]}}